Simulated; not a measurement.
{"title": "Diffusion of Ga through TiSi, by Si vacancies", "series": ["Ga in silicides, on a non-metal's site", "Guests in TiSi, on the Si site"], "method": "Plane-wave PAW DFT in our DFT code, in a neutral periodic cell of the ideal crystal, of fixed size, at 0 K, with no zero-point energy or spin–orbit coupling. The learned potential PET-MAD-S 1.6 proposed starting structures, and gives none of the values. r²SCAN relaxed them with quicker settings: a 2×2×2 k-mesh, a smearing of 0.2 eV, coarser grids, larger cores for a host's late metals, and plane waves that fade out around 390 eV. r²SCAN's energies are single points at those structures, on a 6×6×5 mesh (interpolated from a coarser one) with that cutoff at 390 eV and a search for lower electronic and magnetic states, and are extrapolated from a smearing of 0.1 eV to none. PBEsol, RPBE and optB86b-vdW gave single points on the coarse mesh, with spin only where r²SCAN has moments and with those structures stretched to each one's own lattice, and take r²SCAN's correction for the mesh.", "search": "The potential found 20 forms and tried 80 paths between them. r²SCAN then made 17 relaxations, screened the saddles that could matter by single points, and made 8 climbing-image elastic bands, from bent starts. No saddle's vibrations were calculated. The search allows one vacancy, within 5.0 Å of the guest, and at most one host atom on a wrong site, so it leaves out clusters of vacancies. This is diffusion through the perfect lattice, while in a real film grain boundaries are often much faster.", "definitions": "The migration barrier is the highest saddle of the lowest path found on which the guest can travel without end, over the defect's lowest form. The pair has to travel as a whole, so the vacancy must also get round the guest, or leave it and come back. A binding energy is positive where the two attract. The activation energies are the highest saddle over the lone guest on its site, with and without the cost of making the vacancy, and hold at low temperature while few guests are paired. But where a vacancy costs less than the binding energy, most guests on these sites are paired in equilibrium, so the one with equilibrium vacancies counts from the pair, and equals the migration barrier. Clusters aren't allowed for. A guest that prefers another sort of site has to pay that difference too. A removed host atom goes to a reservoir at either of two limits. Each is where the host meets that pure element (hexagonal close-packed Ti; diamond-cubic Si) or, if that comes first, where the other element's vacancies cost nothing. Each method has its own limits, which are named as in r²SCAN. These are outer bounds, which ignore antisites, the host's other compounds and any that the guest would form. A relaxation volume is by how much the defect would swell the crystal at a fixed shape (which the bulk modulus also assumes), and directions are on the conventional cell's three axes.", "known_errors": "Against measurements, the main method's activation energies with equilibrium vacancies, taken at a pure element's chemical potential or midway between the two and not at these records' narrower limits, were 51% off on average (2.25 eV, and at worst 101% too high, for Mo in MoSi₂) for 10 cases in TiC, ZrC, NbC, NiAl, MoSi₂, TiSi₂, CoSi₂ and TiN, and 9 were too high. That misses our mark for the values. The other functionals erred alike. The cell's size and the search's limits explain a part. The rest, which wasn't tested, is probably that real samples are off stoichiometry, and diffuse by clusters of defects or along boundaries. So diffusion in a real film may be many decades faster. The barrier wasn't checked apart from the other terms. In tests, a final mesh 1.6 times as dense moved 9 barriers by 0.01 eV on average (0.4% of their size, and 0.03 eV at most), and 21 vacancies' formation energies by 0.03 eV on average (1.4% of their size, and 0.13 eV at most). Cells of twice the size moved 14 barriers by 0.09 eV on average (3.0% of their size, and 0.39 eV at most), and 12 vacancies' formation energies by 0.07 eV on average (2.3% of their size, and 0.29 eV at most). VASP in our DFT code's place moved 7 barriers by 0.01 eV on average (0.3% of their size, and 0.02 eV at most), and 4 vacancies' formation energies by 0.01 eV on average (0.3% of their size, and 0.02 eV at most). The search can miss a lower path or form. Of 53 routes that a test searched again, twice as hard and with other potentials, 4 ended with a saddle or a resting form over 0.1 eV lower, and 2 with one that much higher, by up to 23% of the barrier. Binding energies are less sure in proportion. The denser mesh moved 7 of them by 0.03 eV on average (9% of their size, and 0.06 eV at most), and the larger cells moved 10 by 0.04 eV (10%, and 0.14 eV at most).", "host": {"name": "TiSi", "structure": "FeB type", "space_group": "Pnma (62)", "r²SCAN lattice constants, Å": [6.507, 3.631, 4.99], "r²SCAN bulk modulus, GPa": 155, "supercell": "96 sites, at least 11.91 Å from their images", "formation energy, eV per atom": {"r²SCAN": -0.81, "PBEsol": -0.85, "RPBE": -0.74, "optB86b-vdW": -0.77}, "r²SCAN mean Bader charges, e": {"Ti": 1.26, "Si": -1.26}, "r²SCAN chemical potentials, in eV from the pure elements'": {"Ti-rich": {"Ti": 0.0, "Si": -1.61}, "Si-rich": {"Ti": -1.61, "Si": 0.0}}}, "values": {"migration barrier, eV": {"r²SCAN": 2.98, "PBEsol": 2.88, "RPBE": 2.71, "optB86b-vdW": 2.78}, "vacancy's formation energy, eV": {"against pure Si": {"r²SCAN": 2.82, "PBEsol": 3.01, "RPBE": 2.55, "optB86b-vdW": 2.8}, "Ti-rich": {"r²SCAN": 1.21, "PBEsol": 1.3, "RPBE": 1.07, "optB86b-vdW": 1.25}, "Si-rich": {"r²SCAN": 2.82, "PBEsol": 3.01, "RPBE": 2.55, "optB86b-vdW": 2.8}}, "activation energy with equilibrium vacancies, eV": {"Ti-rich": {"r²SCAN": 4.21, "PBEsol": 4.2, "RPBE": 3.81, "optB86b-vdW": 4.06}, "Si-rich": {"r²SCAN": 5.82, "PBEsol": 5.91, "RPBE": 5.29, "optB86b-vdW": 5.6}}, "binding energy of the lowest pair, eV": {"r²SCAN": -0.03, "PBEsol": -0.03, "RPBE": -0.02, "optB86b-vdW": -0.02}, "activation energy at a fixed concentration of vacancies, eV": {"r²SCAN": 3.0, "PBEsol": 2.91, "RPBE": 2.74, "optB86b-vdW": 2.81}, "r²SCAN binding energy of a pair 4.99 Å apart, eV": -0.03, "the path's highest hop that moves the guest": {"in which": "the guest moves 3.27 Å", "its top over the lowest pair, eV": {"r²SCAN": 2.88, "PBEsol": 2.75, "RPBE": 2.58, "optB86b-vdW": 2.66}}, "directions": "That barrier is for travel along [1 0 0] or any equivalent. A vacancy that goes further than 5.0 Å from the guest wasn't tried, and might open more directions at that barrier.", "migration barrier in all three dimensions (an upper bound), eV": {"r²SCAN": 3.09, "PBEsol": 2.98, "RPBE": 2.84, "optB86b-vdW": 2.89}, "agreement": "r²SCAN, PBEsol, RPBE and optB86b-vdW put the migration barrier from 2.71 to 2.98 eV, a spread of 9% of r²SCAN's value."}, "rates": {"about": "Each is log₁₀ of a rate in s⁻¹, as ν exp(−E/kT) with that functional's energy. ν is 6.8 THz, the frequency in a sine-shaped well of the limiting hop's r²SCAN height, length and mass. That leaves out the entropy and the number of equivalent hops, which can add two or more decades, and an error of 0.1 eV is 0.75 decades at 400 °C.", "one pair's passages over the highest saddle": {"100 °C": {"r²SCAN": -27.4, "PBEsol": -26.0, "RPBE": -23.8, "optB86b-vdW": -24.8}, "400 °C": {"r²SCAN": -9.5, "PBEsol": -8.7, "RPBE": -7.5, "optB86b-vdW": -8.0}, "800 °C": {"r²SCAN": -1.2, "PBEsol": -0.7, "RPBE": 0.1, "optB86b-vdW": -0.2}}}, "the lowest form, in r²SCAN": {"form": "The guest is on a site of Si, 0.08 Å from its centre. Empty site: Si (4.9 Å from the guest).", "guest's nearest atoms' distances, Å": {"Si": [2.43, 2.43], "Ti": [2.59, 2.61, 2.61, 2.61, 2.62, 2.8, 2.84]}, "guest's Bader charge, e": -0.99, "guest's Bader volume, Å³": 18.3, "guest's moment, μB": 0.0, "relaxation volume, Å³": -0.4, "atoms around the guest (x y z from it, Å)": "Si -0.59 1.81 1.51; Si -0.59 -1.81 1.51; Ti 0.88 0.00 -2.44; Ti -1.46 -1.86 -1.11; Ti -1.46 1.86 -1.11; Ti 1.84 -1.85 0.16; Ti 1.84 1.86 0.17; Ti 0.84 0.00 2.68; Ti -2.44 0.00 1.45; Si 3.22 0.00 -0.98; Si -3.25 0.00 -0.98"}, "the highest saddle, in r²SCAN": {"on a hop in which": "an atom of Si moves 3.32 Å", "that atom's nearest atoms' distances, Å": {"Ti": [2.27, 2.27, 2.52, 2.69, 2.78]}, "guest's nearest atoms' distances, Å": {"Si": [2.42, 2.43], "Ti": [2.58, 2.58, 2.6, 2.61, 2.62, 2.8, 2.81]}, "guest's Bader charge, e": -1.06, "guest's Bader volume, Å³": 18.6, "guest's moment, μB": 0.01, "relaxation volume, Å³": 7.9, "atoms around the guest (x y z from it, Å)": "Si -0.57 -1.80 1.50; Si -0.58 1.82 1.51; Ti 0.90 -0.01 -2.42; Ti -1.45 1.87 -1.03; Ti 1.85 -1.83 0.14; Ti -1.48 -1.86 -1.09; Ti 1.84 1.85 0.14; Ti 0.87 0.00 2.66; Ti -2.43 0.00 1.39; Si 3.24 0.02 -1.00; Si -3.28 0.07 -1.12"}, "path": {"about": "Energies here are r²SCAN's with the quicker settings, over form A, which is the lowest with the final ones. These hops can be repeated without end, and each round advances the guest by 3.25 Å along [1 0 0] on average.", "forms": {"A": {"energy, eV": 0.0, "form": "The guest is on a site of Si, 0.08 Å from its centre. Empty site: Si (4.9 Å from the guest)."}, "B": {"energy, eV": 0.03, "form": "The guest is on a site of Si, 0.06 Å from its centre. Empty site: Si (4.0 Å from the guest)."}, "C": {"energy, eV": 0.03, "form": "The guest is on a site of Si, 0.06 Å from its centre. Empty site: Si (4.9 Å from the guest)."}, "D": {"energy, eV": 0.1, "form": "The guest is on a site of Si, 0.07 Å from its centre. Empty site: Si (3.4 Å from the guest)."}, "E": {"energy, eV": 0.07, "form": "The guest is on a site of Si, 0.1 Å from its centre. Empty site: Si (3.3 Å from the guest)."}, "F": {"energy, eV": 0.04, "form": "The guest is on a site of Si, 0.06 Å from its centre. Empty site: Si (4.0 Å from the guest)."}}, "hops": [{"from": "A", "to": "B", "in which": "an atom of Si moves 2.15 Å", "top, eV": 0.85}, {"from": "B", "to": "C", "in which": "an atom of Si moves 3.32 Å", "top, eV": 2.98}, {"from": "C", "to": "D", "in which": "an atom of Si moves 2.16 Å", "top, eV": 0.89}, {"from": "D", "to": "E", "in which": "the guest moves 3.27 Å", "top, eV": 2.87}, {"from": "E", "to": "F", "in which": "an atom of Si moves 2.15 Å", "top, eV": 0.86}, {"from": "F", "to": "B", "in which": "an atom of Si moves 3.32 Å", "top, eV": 2.97}, {"from": "B", "to": "A", "in which": "an atom of Si moves 2.15 Å", "top, eV": 0.85}]}, "run_times": ["r²SCAN relaxation of the perfect supercell, in our DFT code (96 atoms): 67 s on 16 vCPUs (AMD EPYC).", "r²SCAN single points at the full cutoff, on the fine mesh with a search for lower electronic states, and on the coarse mesh, in our DFT code, 9 runs (95 to 96 atoms): 22 to 47 s each on one H100.", "single points in PBEsol, RPBE, optB86b-vdW, in our DFT code, 4 runs (95 to 96 atoms): 13 to 122 s each on one H100.", "relaxations of a reference crystal or molecule in each functional, in our DFT code, 8 runs (2 to 8 atoms): 5 to 217 s each on 8 vCPUs (AMD EPYC, Intel Xeon).", "a search for forms and paths with the learned potential PET-MAD-S 1.6, which only proposes structures (95 atoms): 1,268 s on 8 vCPUs (AMD EPYC).", "a stretch of the search for the lowest path, which is many r²SCAN relaxations and elastic bands, in our DFT code (95 atoms): 144 s on one H100.", "a search for single sites' forms with the learned potential PET-MAD-S 1.6, which only proposes structures, 2 runs (95 to 96 atoms): 46 to 282 s each on 4 vCPUs (AMD EPYC, Intel Xeon).", "r²SCAN relaxations of one site, in our DFT code, 2 runs (95 to 96 atoms): 58 to 70 s each on 8 vCPUs (AMD EPYC, AMD EPYC 9755)."]}